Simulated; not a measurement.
{"formula": "Ba2SmInSe5", "space_group": "Cmc2_1", "property": "relaxed structure and ground state", "method": {"name": "BEEF-vdW", "program": "VASP 6.6.1", "in_general": "The crystal is relaxed with density functional theory in VASP, a plane-wave PAW code, using BEEF-vdW, a nonlocal van der Waals functional that was trained on molecules, solids and surfaces, with spin. DFT starts from a learned potential's guess (PET-MAD or PET-OMat) where that lies near the starting structure, and from the starting structure too where the guess goes far. A few collinear magnetic orders are tried wherever a moment survives, and the relaxation keeps the starting symmetry unless such an order lowers it. All this is at 0 K, for perfectly ordered crystals, without zero-point energy, spin–orbit coupling or a Hubbard U. VASP gives the energies, forces and stresses, and our own optimiser moves the atoms and the cell, with the stress corrected for the finite cutoff.", "caveats": ["Sm's empty 4f level may really lie below the conduction band, and narrow the gap.", "Holding 4f in the core can leave false steps in formation energy against La and Lu, which keep it in the valence. We haven't measured them in BEEF-vdW. A frozen 4f shell overstates the lanthanides' contraction. In our r²SCAN tests against measured cells, insulators' volumes were typically 2% too large with Pr or Nd and 1 to 2% too small with Dy to Tm, against 0.5% too large with Y, La or Lu.", "Our PAW files hold the 4f electrons of Sm in the core, as those of a trivalent ion, so its 4f moments and levels are left out unless a method treats that shell by name."]}, "notes": ["Sm is calculated as trivalent, with its 4f electrons held in the core, so their moment and levels are left out."], "values": {"volume_Å3_per_atom": 31.84, "density_g_per_cm3": 5.42, "formation_energy_eV_per_atom": -1.681, "band_gap_eV": 1.12, "least_direct_gap_eV": 1.12, "magnetic_order_without_4f_moments": "none"}, "structure": {"cell": {"a": 4.361, "b": 19.34, "c": 13.59}, "sites": [["Ba", "4a", 0, 0.1174, 0], ["Ba", "4a", 0, 0.1306, 0.3649], ["Sm", "4a", 0, 0.2105, 0.6616], ["In", "4a", 0, 0.4468, 0.2447], ["Se", "4a", 0, 0.0484, 0.6315], ["Se", "4a", 0, 0.291, 0.0192], ["Se", "4a", 0, 0.3137, 0.3126], ["Se", "4a", 0, 0.3563, 0.6795], ["Se", "4a", 0, 0.4954, 0.9148]], "relaxed_in": "BEEF-vdW", "starting_structure": "a measured one from the Crystallography Open Database", "before_relaxation": {"space_group": "Cmc2_1", "cell": {"a": 4.287, "b": 18.805, "c": 13.25}, "sites": [["Ba", "4a", 0, 0.1162, 0], ["Ba", "4a", 0, 0.1312, 0.3675], ["Sm", "4a", 0, 0.2108, 0.6642], ["In", "4a", 0, 0.4486, 0.2447], ["Se", "4a", 0, 0.0481, 0.6324], ["Se", "4a", 0, 0.291, 0.0208], ["Se", "4a", 0, 0.3143, 0.3153], ["Se", "4a", 0, 0.3588, 0.6814], ["Se", "4a", 0, 0.4948, 0.9163]]}}, "measured": ["Measured at 153 K: a = 4.287 Å, b = 18.805 Å and c = 13.250 Å (Yin et al., Inorganic Chemistry, 2012; COD 4329520). The relaxed volume is 7.3% larger. In the measured cell, the relaxed fractional coordinates put every atom within 0.05 Å of its measured place."], "notes_on_the_results": {"notes": ["Relaxed Ba₂SmInSe₅: space group Cmc2_1, 18 atoms in the primitive cell, 31.84 Å³ per atom, 5.42 g/cm³", "Neighbours: Ba1 and Ba2 have 8 Se at 3.31 to 3.96 Å [more Se from 4.70 Å]. Sm has 6 Se at 2.83 to 3.16 Å [SmSe₆ octahedron, uneven bonds, angles 85 to 97°]. In has 4 Se (1 at 2.57, 2 at 2.67 and 1 at 2.74 Å) [InSe₄, with angles of 96, 103, 109 and 120°]. Se1 has 2 In at 2.67 Å (109° apart), 1 Sm at 3.16 Å and 2 Ba at 3.67 and 3.96 Å. Se2 has 2 Sm at 2.92 Å (97° apart) and 3 Ba (1 at 3.37 and 2 at 3.38 Å). Se3 has 1 In at 2.74 Å, 2 Sm at 3.03 Å and 3 Ba at 3.61 Å. Se4 has 1 Sm at 2.83 Å and 4 Ba (2 at 3.31 and 2 at 3.34 Å). Se5 has 1 In at 2.57 Å and 4 Ba (2 at 3.34 and 2 at 3.42 Å). The shortest Sm–In distance is 3.91 Å.", "Formation energy: −1.681 eV per atom, from bcc Ba (space group Im-3m), rhombohedral Sm (space group R-3m), tetragonal In (space group I4/mmm) and trigonal Se (space group P3_121).", "Holding 4f in the core can leave false steps in formation energy against La and Lu, which keep it in the valence. We haven't measured them in BEEF-vdW. A frozen 4f shell overstates the lanthanides' contraction. In our r²SCAN tests against measured cells, insulators' volumes were typically 2% too large with Pr or Nd and 1 to 2% too small with Dy to Tm, against 0.5% too large with Y, La or Lu. Sm's empty 4f level may really lie below the conduction band, and narrow the gap.", "Magnetism: no moments survive from a start with parallel spins. Sm's 4f moment is left out, since its 4f electrons are held in the core.", "Band gap (BEEF-vdW): 1.12 eV, direct, at Γ."]}, "run_times": {"this_calculation": ["The learned potential PET-OMat, first guess at the structure, which DFT may not use (18 atoms): 9 s on 4 vCPUs (AMD EPYC).", "VASP, BEEF-vdW single point, 2 runs (18 atoms): 83 s (10 k-points, spin-polarised, light settings) and 3.1 min (40 k-points) on 32 vCPUs (AMD EPYC).", "The learned potential PET-OMat, finite-difference Hessian to precondition DFT's relaxation (18 atoms): 8 s on 4 vCPUs (Intel Xeon).", "VASP, BEEF-vdW relaxation (18 atoms, 10 k-points, 3 steps): 3.4 min on 32 vCPUs (AMD EPYC).", "VASP, BEEF-vdW single point with band energies (18 atoms, 20 k-points, bands at 59 k-points): 7.3 min on 32 vCPUs (AMD EPYC).", "Together these used 8.1 vCPU-hours."]}}